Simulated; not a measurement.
{"formula": "NaNpO2(AsO4)", "space_group": "P-1", "property": "magnetic ground state among collinear orders", "method": {"name": "r²SCAN", "program": "dft", "known_error": "On compounds of Ce, Yb and the actinides in our tests, it told rightly whether a magnet has a net moment or is an antiferromagnet in 29 of 41, and gave moments to 30 of 43 that have no magnetic order."}, "notes": ["The moments are spins alone, and a site's is that within a sphere whose radius is about 0.4 of its atom's shortest bond.", "A label such as Np1 counts that element's sites, in the structure's order.", "The values with spin–orbit coupling rest on a further run, with no atom moved and the spins started along c. All the others leave it out. A small change in an actinide's spin doesn't show that the coupling matters little.", "A partly filled 5f shell has several states in r²SCAN, and a calculation can end in one that is up to 0.1 eV per atom above the lowest, with another gap and another ranking of the magnetic orders.", "The moments on neptunium are the spins alone, without the orbital moment, which opposes the spin and is usually as large or larger. The real moments on neptunium, and their order, may be quite different, or they may vanish.", "r²SCAN puts the filled 5f levels of neptunium too high and the empty ones too low, so the real gap may be much wider than r²SCAN's, as it was by 1.5 to 2 eV in our tests of three dioxides.", "With spin–orbit coupling a gap in r²SCAN is usually too narrow, so it needn't be nearer the real one than the gap without."], "caution": "Some of these results are doubtful; see the notes after them.", "structure": {"cell": {"a": 5.378, "b": 5.721, "c": 9.569, "alpha": 92.74, "beta": 98.39, "gamma": 103.22}, "sites": [["Na", "2i", 0.0777, 0.4769, 0.7927], ["Np", "1a", 0, 0, 0], ["Np", "1h", 0.5, 0.5, 0.5], ["As", "2i", 0.4411, 0.0253, 0.7364], ["O", "2i", 0.1914, 0.4264, 0.392], ["O", "2i", 0.1797, 0.3071, 0.0195], ["O", "2i", 0.2573, 0.8978, 0.8549], ["O", "2i", 0.2448, 0.8881, 0.1859], ["O", "2i", 0.3436, 0.2664, 0.6761], ["O", "2i", 0.3942, 0.8083, 0.6042]], "relaxed_in": "r²SCAN", "starting_structure": "a guess, made by putting other elements into another crystal's structure, and relaxing or resizing it with learned potentials"}, "values": {"magnetic_order": "ferromagnetic", "kind_of_order_is_decided_in_this_method": false, "net_moment_μB_per_formula_unit": 1.0, "magnetisation_T": 0.082, "site_moments_μB": {"Np1": 0.81, "Np2": 0.79, "O1": -0.04, "O2": -0.04}, "with_spin_orbit": {"sizes_of_spin_moments_μB": {"Np": 0.74}, "net_spin_moment_μB_per_formula_unit": 0.93}, "without_it_on_the_same_k_points": {"sizes_of_spin_moments_μB": {"Np": 0.8}, "net_spin_moment_μB_per_formula_unit": 1.0}, "list_of_orders": [{"order": "spins opposed in none of the Np1–Np1 pairs at 5.38 Å, all of the Np1–Np2 pairs at 5.45 Å and all of the Np1–Np1 pairs at 5.72 Å", "energy_meV_per_magnetic_atom": -0.1}, {"order": "parallel spins", "energy_meV_per_magnetic_atom": 0}, {"order": "spins opposed in none of the Np1–Np1 pairs at 5.38 Å, half of the Np1–Np2 pairs at 5.45 Å and all of the Np1–Np1 pairs at 5.72 Å", "energy_meV_per_magnetic_atom": 0.0}, {"order": "spins opposed in all of the Np1–Np1 pairs at 5.38 Å, none of the Np1–Np2 pairs at 5.45 Å and none of the Np1–Np1 pairs at 5.72 Å", "energy_meV_per_magnetic_atom": 0.0}]}, "ground_state": {"method": "r²SCAN", "program": "dft", "energy_above_hull_meV_per_atom": 0}, "notes_on_the_results": {"notes": ["By their coarse meshes of k-points, the list's energies can be several meV off.", "The lowest orders that were compared lie within 1 meV per magnetic atom of each other, so in this method the crystal would order only below about 10 K, if at all, unless other pairs of spins couple more strongly.", "The magnetic order is undecided, since the lowest states are too close to rank with confidence. One of them has opposed spins and no net moment, and the values are for another.", "This is the lowest state found from 13 collinear starts. The list's distances and energies, per Np, are from rougher runs with fewer k-points, on the structure relaxed from parallel spins. With the full k-points, and relaxed only where that promised a gain, the best other state lies within 0.1 meV per Np of it. The gap depends on the order: in r²SCAN and on the same k-points, another state, with opposed spins and no net moment, has a gap that is 0.10 eV wider. The list leaves out further states, from 0.0 up."]}}